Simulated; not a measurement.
{"formula": "CaLaY", "space_group": "P4/nmm", "property": "a calculation that gave no result", "of": {"calculation": "magnetocrystalline anisotropy", "settings": {"functional": "r2SCAN", "self-consistent": false}}, "method": {"name": "magnetocrystalline anisotropy, for the crystal as relaxed in r²SCAN", "program": "dft"}, "notes": ["The remaining notes are on the crystal's structure and ground state.", "r²SCAN can give a metal moments that are too large, or that the real one lacks, and can choose the wrong order."], "caution": "The crystal's structure or ground state is in some doubt; see the notes after the results.", "structure": {"origin_choice": 2, "cell": {"a": 3.731, "c": 16.513}, "sites": [["Ca", "2c", 0.25, 0.25, 0.0912], ["La", "2c", 0.25, 0.25, 0.73], ["Y", "2c", 0.25, 0.25, 0.4243]], "relaxed_in": "r²SCAN", "starting_structure": "a calculated one from the Alexandria database"}, "ground_state": {"method": "r²SCAN", "program": "dft", "energy_above_hull_meV_per_atom": 36, "magnetic_order": "antiferromagnetic"}, "notes_on_the_results": {"notes": ["The anisotropy is not settled, since the spins' response to spin–orbit coupling could not be solved.", "The remaining notes are on the crystal's structure and ground state.", "In its magnetic order, a distortion strains the crystal by up to 0.3% and shifts atoms by up to 0.03 Å, which is averaged out in the structure that is given."]}, "run_times": {"this_calculation": ["r²SCAN single point with force-theorem magnetic anisotropy, stopped by an error (12 atoms, 90 k-points, spin-polarised): 3.2 min on 16 vCPUs (AMD EPYC)."]}}